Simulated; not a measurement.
{"material": "amorphous Zr₀.₆Hf₀.₄O₂ on Ge", "family": "amorphous insulators on silicon, germanium and other cubic channels", "design": {"channel": "Ge", "host": "Zr", "guest": "Hf", "share": 0.4, "nitrogen": 0}, "what": "one periodic stack of amorphous Zr₀.₆Hf₀.₄O₂ and Ge(001), with two interfaces", "formula": "Hf16Zr24Ge88O96", "method": "A stack is periodic, with two abrupt interfaces on Ge(001), and has no native oxide, interlayer, hydrogen or fixed charge. The insulator has just enough extra anions to take the electrons of the faces' cut bonds. The insulator was melted and quenched between the faces by the learned potential PET-MAD, with every mass set to 25 u, under restraints that keep the channel whole, its back bonds free of anions, the anions apart and the film unpolarised. Then r²SCAN relaxed it for up to about eight steps at one k-point, with the channel's inner planes held, and lined up the two sides by the potentials at their atoms. The insulator's edges are medians over 6 cells of the glass alone, which PET-MAD quenched and r²SCAN relaxed. They are from PBE0 with 1/ε∞ of exact exchange, in one snapshot of PET-MAD's zero-point and 300 K vibrations. The channel's edges are HSE06's at r²SCAN's lattice, with the valence edge raised as spin–orbit coupling raises r²SCAN's. The code is our DFT code, but for the channel's lattice and spin–orbit shift and the glass's ε∞, which are VASP's.", "check_against_measurements": {"summary": "This method failed its check, against internal photoemission from one group on 12 channels and photoemission from seven groups on silicon. Between channels, a change in the insulator's conduction edge over the channel's valence edge was 0.68 eV off (root mean square), where 0.5 was allowed and predicting no change gives 0.70. A change of insulator was 0.69 eV off for electrons, against 0.64, and 0.87 for holes, against 0.92. Without silica, both were about twice as far off as predicting no change. Against internal photoemission, the conduction edges of insulators other than silica lay 0.5 eV too low on silicon, on average, and 0.5 eV too high on germanium. Barriers for holes were 0.7 eV too high on average, and Al₂O₃'s and HfO₂'s on silicon 0.9 to 2.3 eV too high. Nine of the alloy channels weren't compared, SiGe among them. The channel's gap, which the barrier for electrons subtracts, is unchecked, as are the density, the permittivity and the bonds.", "properties": {}}, "caveats": ["The potential feels no long-range field, and it sets where the ions near the interface end up, and so the interface's dipole. Melting eight pairs again in r²SCAN moved their mean barriers by up to 0.7 eV, and the standard errors leave that out.", "A stack has a gap if r²SCAN gives it over 0.3 eV at its one k-point. The others are averaged in, and the mean is unsound if they are the majority.", "By our own rule, a cell is partly crystallised if its cations' strongest Bragg peak is over half a perfect crystal's. Glassy ones have 0.15 to 0.4 of it, and some lie between.", "The hybrid's gaps of these glasses can miss those of real films by about 2 eV either way. Silica's is 9.9 eV against a measured 8.9 (Afanas'ev and Stesmans, 2000)."], "this_stack": {"electron_barrier_ev": 2.391, "hole_barrier_ev": 2.624, "r2scan_gap_at_one_k_point_ev": 0.819}, "mean_of_all_stacks": {"electron_barrier_ev": 2.233, "hole_barrier_ev": 2.783, "percent_with_a_gap": 100.0}, "partly_crystallised": false, "strongest_bragg_peak_of_the_cations": 0.318, "mean_atom_of_the_channel_faces": {"bonds_to_insulator_anions": 2.0, "bonds_to_insulator_cations": 0.0, "bonds_along_the_face": 0.0, "share_with_under_four_bonds": 0.0}, "largest_force_left_ev_angstrom": 0.116, "quench_ps": 13.8, "structure_from_learned_potential": {"lattice_angstrom": [[11.361, 0.0, 0.0], [0.0, 11.361, 0.0], [0.0, 0.0, 30.522]], "sites_fractional": [["Ge", 0.0128, 0.0036, 0.4582], ["Ge", 0.2228, 0.2147, 0.4686], ["Ge", 0.9985, 0.5022, 0.4791], ["Ge", 0.2729, 0.7673, 0.4611], ["Ge", 0.4877, 0.9638, 0.4655], ["Ge", 0.7894, 0.2703, 0.465], ["Ge", 0.5086, 0.517, 0.4627], ["Ge", 0.7278, 0.7162, 0.4789], ["Ge", 0.1268, 0.3785, 0.426], ["Ge", 0.3799, 0.1194, 0.4231], ["Ge", 0.13, 0.8702, 0.4152], ["Ge", 0.3785, 0.6276, 0.4151], ["Ge", 0.6313, 0.3749, 0.4224], ["Ge", 0.8821, 0.1274, 0.4153], ["Ge", 0.6349, 0.8614, 0.4222], ["Ge", 0.875, 0.6227, 0.4269], ["Ge", 0.0067, 0.2578, 0.3728], ["Ge", 0.2536, 0.0026, 0.3724], ["Ge", 0.9961, 0.7446, 0.3747], ["Ge", 0.2483, 0.4981, 0.3744], ["Ge", 0.5022, 0.2489, 0.3757], ["Ge", 0.7485, 0.9985, 0.3742], ["Ge", 0.5057, 0.7514, 0.3715], ["Ge", 0.753, 0.5013, 0.3749], ["Ge", 0.125, 0.125, 0.3257], ["Ge", 0.375, 0.375, 0.3257], ["Ge", 0.125, 0.625, 0.3257], ["Ge", 0.375, 0.875, 0.3257], ["Ge", 0.625, 0.125, 0.3257], ["Ge", 0.875, 0.375, 0.3257], ["Ge", 0.625, 0.625, 0.3257], ["Ge", 0.875, 0.875, 0.3257], ["Ge", 0.0, 0.0, 0.2792], ["Ge", 0.25, 0.25, 0.2792], ["Ge", 0.0, 0.5, 0.2792], ["Ge", 0.25, 0.75, 0.2792], ["Ge", 0.5, 0.0, 0.2792], ["Ge", 0.75, 0.25, 0.2792], ["Ge", 0.5, 0.5, 0.2792], ["Ge", 0.75, 0.75, 0.2792], ["Ge", 0.125, 0.375, 0.2326], ["Ge", 0.375, 0.125, 0.2326], ["Ge", 0.125, 0.875, 0.2326], ["Ge", 0.375, 0.625, 0.2326], ["Ge", 0.625, 0.375, 0.2326], ["Ge", 0.875, 0.125, 0.2326], ["Ge", 0.625, 0.875, 0.2326], ["Ge", 0.875, 0.625, 0.2326], ["Ge", 0.0, 0.25, 0.1861], ["Ge", 0.25, 0.0, 0.1861], ["Ge", 0.0, 0.75, 0.1861], ["Ge", 0.25, 0.5, 0.1861], ["Ge", 0.5, 0.25, 0.1861], ["Ge", 0.75, 0.0, 0.1861], ["Ge", 0.5, 0.75, 0.1861], ["Ge", 0.75, 0.5, 0.1861], ["Ge", 0.125, 0.125, 0.1396], ["Ge", 0.375, 0.375, 0.1396], ["Ge", 0.125, 0.625, 0.1396], ["Ge", 0.375, 0.875, 0.1396], ["Ge", 0.625, 0.125, 0.1396], ["Ge", 0.875, 0.375, 0.1396], ["Ge", 0.625, 0.625, 0.1396], ["Ge", 0.875, 0.875, 0.1396], ["Ge", 0.9994, 0.0019, 0.09], ["Ge", 0.2469, 0.255, 0.0939], ["Ge", 0.9987, 0.5065, 0.0914], ["Ge", 0.2473, 0.754, 0.0902], ["Ge", 0.5045, 0.9941, 0.0962], ["Ge", 0.7549, 0.2505, 0.0932], ["Ge", 0.497, 0.5085, 0.0904], ["Ge", 0.7492, 0.7515, 0.089], ["Ge", 0.1373, 0.3914, 0.0465], ["Ge", 0.3827, 0.1265, 0.0562], ["Ge", 0.1244, 0.8818, 0.041], ["Ge", 0.3766, 0.6397, 0.0404], ["Ge", 0.6349, 0.3846, 0.0494], ["Ge", 0.8828, 0.1351, 0.0428], ["Ge", 0.6235, 0.8853, 0.0438], ["Ge", 0.8808, 0.6345, 0.0407], ["Ge", 0.0043, 0.2816, 0.9989], ["Ge", 0.2736, 0.0103, 0.0036], ["Ge", 0.0212, 0.7432, 0.9902], ["Ge", 0.2385, 0.5296, 0.9924], ["Ge", 0.5136, 0.2438, 0.0125], ["Ge", 0.7215, 0.0428, 0.0012], ["Ge", 0.4738, 0.7952, 0.9935], ["Ge", 0.7789, 0.4761, 0.9997], ["O", 0.1177, 0.1046, 0.4793], ["O", 0.4308, 0.4597, 0.5075], ["O", 0.8549, 0.6402, 0.8708], ["O", 0.2603, 0.101, 0.9551], ["O", 0.9299, 0.0088, 0.6357], ["O", 0.5264, 0.2216, 0.5259], ["Hf", 0.3355, 0.244, 0.8325], ["O", 0.4491, 0.5887, 0.7584], ["O", 0.091, 0.3335, 0.7627], ["O", 0.7535, 0.2394, 0.5968], ["O", 0.3993, 0.6082, 0.8587], ["Zr", 0.2442, 0.968, 0.8035], ["O", 0.0298, 0.5605, 0.5308], ["O", 0.65, 0.1192, 0.7585], ["O", 0.4646, 0.7524, 0.6888], ["O", 0.0188, 0.3478, 0.6059], ["O", 0.8872, 0.3731, 0.9809], ["O", 0.1641, 0.5524, 0.8019], ["O", 0.2566, 0.3934, 0.5851], ["Zr", 0.2434, 0.5236, 0.858], ["O", 0.5961, 0.5549, 0.6036], ["Zr", 0.0115, 0.7489, 0.6577], ["O", 0.3738, 0.9138, 0.9727], ["O", 0.9865, 0.7919, 0.9379], ["O", 0.6083, 0.6166, 0.4874], ["O", 0.0196, 0.1913, 0.8219], ["O", 0.1362, 0.6441, 0.882], ["O", 0.0867, 0.5991, 0.6245], ["O", 0.0893, 0.2753, 0.9484], ["O", 0.3586, 0.8746, 0.8719], ["Hf", 0.2291, 0.2687, 0.7211], ["O", 0.6453, 0.3907, 0.8506], ["Zr", 0.6648, 0.3856, 0.6332], ["O", 0.7177, 0.5116, 0.9491], ["Zr", 0.7066, 0.9918, 0.8918], ["Hf", 0.3704, 0.0254, 0.9058], ["O", 0.3826, 0.4104, 0.8226], ["Hf", 0.45, 0.1916, 0.6467], ["O", 0.3748, 0.8683, 0.4847], ["O", 0.5416, 0.7345, 0.8069], ["Zr", 0.8909, 0.3028, 0.5619], ["Hf", 0.4591, 0.4465, 0.7213], ["O", 0.2754, 0.4399, 0.7271], ["O", 0.4114, 0.8543, 0.6166], ["Zr", 0.0019, 0.7466, 0.873], ["O", 0.101, 0.6716, 0.7128], ["Zr", 0.0466, 0.0142, 0.6855], ["O", 0.9582, 0.8571, 0.709], ["Zr", 0.7673, 0.1013, 0.6444], ["O", 0.6255, 0.2261, 0.6666], ["Zr", 0.1678, 0.227, 0.5935], ["O", 0.8125, 0.4626, 0.5945], ["Hf", 0.5433, 0.9083, 0.6615], ["O", 0.4181, 0.0398, 0.6824], ["O", 0.2882, 0.1558, 0.7718], ["O", 0.9485, 0.9397, 0.5044], ["Zr", 0.4072, 0.3287, 0.5479], ["O", 0.4121, 0.9557, 0.7848], ["O", 0.2595, 0.0815, 0.8549], ["O", 0.4012, 0.5243, 0.6621], ["O", 0.6209, 0.4794, 0.6907], ["O", 0.959, 0.1116, 0.8978], ["O", 0.5394, 0.0233, 0.9057], ["Zr", 0.9533, 0.2082, 0.7587], ["O", 0.8079, 0.3092, 0.7727], ["Hf", 0.7585, 0.4954, 0.8872], ["O", 0.3381, 0.1299, 0.5945], ["Zr", 0.0736, 0.7939, 0.7611], ["Hf", 0.2759, 0.289, 0.9377], ["O", 0.8603, 0.6423, 0.6473], ["O", 0.123, 0.971, 0.753], ["O", 0.0915, 0.8983, 0.8377], ["Zr", 0.7532, 0.9775, 0.7399], ["O", 0.0802, 0.175, 0.7093], ["O", 0.8553, 0.8868, 0.8614], ["Zr", 0.9535, 0.9722, 0.5693], ["O", 0.4026, 0.311, 0.9811], ["O", 0.8137, 0.3698, 0.6747], ["O", 0.2685, 0.2799, 0.6549], ["O", 0.6302, 0.6131, 0.8658], ["Hf", 0.4407, 0.7804, 0.7566], ["O", 0.8967, 0.3745, 0.4954], ["Hf", 0.5355, 0.5295, 0.8162], ["O", 0.7847, 0.0138, 0.576], ["Zr", 0.2666, 0.9543, 0.6117], ["O", 0.6143, 0.1501, 0.9838], ["O", 0.8623, 0.1122, 0.704], ["O", 0.7162, 0.578, 0.7864], ["O", 0.3898, 0.2172, 0.8959], ["O", 0.7558, 0.8351, 0.7733], ["O", 0.1945, 0.3352, 0.8719], ["Hf", 0.0174, 0.2693, 0.8826], ["O", 0.7704, 0.1988, 0.5157], ["Hf", 0.7453, 0.7337, 0.8248], ["O", 0.4254, 0.258, 0.7141], ["O", 0.2628, 0.7926, 0.7749], ["Hf", 0.9408, 0.4716, 0.6511], ["O", 0.1502, 0.8735, 0.6574], ["O", 0.0056, 0.1582, 0.5621], ["O", 0.1222, 0.6268, 0.9803], ["Zr", 0.138, 0.695, 0.5635], ["O", 0.1437, 0.0838, 0.6318], ["O", 0.9218, 0.512, 0.7249], ["Zr", 0.9579, 0.0215, 0.8422], ["O", 0.4989, 0.331, 0.6068], ["O", 0.9615, 0.7273, 0.803], ["O", 0.8911, 0.0448, 0.7806], ["Hf", 0.6625, 0.2454, 0.8116], ["Hf", 0.4761, 0.09, 0.7493], ["O", 0.8951, 0.3849, 0.8787], ["O", 0.4931, 0.1853, 0.8109], ["O", 0.6242, 0.7713, 0.6224], ["Zr", 0.7528, 0.4586, 0.7388], ["Zr", 0.4594, 0.6703, 0.6278], ["O", 0.2085, 0.6919, 0.5041], ["O", 0.5755, 0.0619, 0.6139], ["O", 0.2667, 0.4703, 0.939], ["O", 0.7687, 0.9808, 0.9524], ["O", 0.099, 0.4296, 0.6794], ["Zr", 0.0989, 0.5046, 0.7449], ["O", 0.2954, 0.6406, 0.5986], ["O", 0.5835, 0.3927, 0.7684], ["O", 0.5735, 0.984, 0.5127], ["O", 0.7415, 0.1258, 0.8498], ["O", 0.9864, 0.7943, 0.5908], ["Zr", 0.4898, 0.7554, 0.878], ["Zr", 0.7399, 0.6574, 0.5957], ["O", 0.7153, 0.9522, 0.6732], ["O", 0.645, 0.8409, 0.8665], ["O", 0.2512, 0.2474, 0.5246], ["O", 0.5601, 0.9222, 0.7301], ["Zr", 0.2367, 0.4851, 0.6393], ["Hf", 0.6373, 0.1035, 0.5511], ["O", 0.5123, 0.7389, 0.943], ["O", 0.1812, 0.8787, 0.5648], ["O", 0.7673, 0.7214, 0.535]]}, "structure_after_r2scan": {"lattice_angstrom": [[11.361, 0.0, 0.0], [0.0, 11.361, 0.0], [0.0, 0.0, 30.522]], "sites_fractional": [["Ge", 0.0071, 0.9988, 0.4551], ["Ge", 0.2156, 0.2072, 0.4667], ["Ge", 0.9899, 0.4784, 0.4715], ["Ge", 0.269, 0.7681, 0.4615], ["Ge", 0.4857, 0.9597, 0.4632], ["Ge", 0.7781, 0.2637, 0.4628], ["Ge", 0.5059, 0.5102, 0.4628], ["Ge", 0.7237, 0.709, 0.4777], ["Ge", 0.1262, 0.3678, 0.4227], ["Ge", 0.3775, 0.1168, 0.4237], ["Ge", 0.1291, 0.8682, 0.4141], ["Ge", 0.374, 0.6234, 0.4171], ["Ge", 0.626, 0.372, 0.4209], ["Ge", 0.8735, 0.1216, 0.4145], ["Ge", 0.6309, 0.8551, 0.4213], ["Ge", 0.8725, 0.6185, 0.4265], ["Ge", 0.001, 0.2515, 0.3716], ["Ge", 0.2531, 0.0015, 0.3717], ["Ge", 0.9946, 0.7425, 0.3736], ["Ge", 0.2465, 0.4961, 0.3732], ["Ge", 0.4981, 0.246, 0.3746], ["Ge", 0.7435, 0.9931, 0.3726], ["Ge", 0.5008, 0.7461, 0.3713], ["Ge", 0.7506, 0.4996, 0.374], ["Ge", 0.125, 0.125, 0.3257], ["Ge", 0.375, 0.375, 0.3257], ["Ge", 0.125, 0.625, 0.3257], ["Ge", 0.375, 0.875, 0.3257], ["Ge", 0.625, 0.125, 0.3257], ["Ge", 0.875, 0.375, 0.3257], ["Ge", 0.625, 0.625, 0.3257], ["Ge", 0.875, 0.875, 0.3257], ["Ge", 0.0, 0.0, 0.2792], ["Ge", 0.25, 0.25, 0.2792], ["Ge", 0.0, 0.5, 0.2792], ["Ge", 0.25, 0.75, 0.2792], ["Ge", 0.5, 0.0, 0.2792], ["Ge", 0.75, 0.25, 0.2792], ["Ge", 0.5, 0.5, 0.2792], ["Ge", 0.75, 0.75, 0.2792], ["Ge", 0.125, 0.375, 0.2326], ["Ge", 0.375, 0.125, 0.2326], ["Ge", 0.125, 0.875, 0.2326], ["Ge", 0.375, 0.625, 0.2326], ["Ge", 0.625, 0.375, 0.2326], ["Ge", 0.875, 0.125, 0.2326], ["Ge", 0.625, 0.875, 0.2326], ["Ge", 0.875, 0.625, 0.2326], ["Ge", 0.0, 0.25, 0.1861], ["Ge", 0.25, 0.0, 0.1861], ["Ge", 0.0, 0.75, 0.1861], ["Ge", 0.25, 0.5, 0.1861], ["Ge", 0.5, 0.25, 0.1861], ["Ge", 0.75, 0.0, 0.1861], ["Ge", 0.5, 0.75, 0.1861], ["Ge", 0.75, 0.5, 0.1861], ["Ge", 0.125, 0.125, 0.1396], ["Ge", 0.375, 0.375, 0.1396], ["Ge", 0.125, 0.625, 0.1396], ["Ge", 0.375, 0.875, 0.1396], ["Ge", 0.625, 0.125, 0.1396], ["Ge", 0.875, 0.375, 0.1396], ["Ge", 0.625, 0.625, 0.1396], ["Ge", 0.875, 0.875, 0.1396], ["Ge", 0.9974, 0.0024, 0.0905], ["Ge", 0.2464, 0.255, 0.0945], ["Ge", 0.9975, 0.5063, 0.0915], ["Ge", 0.2457, 0.7541, 0.0902], ["Ge", 0.5035, 0.9935, 0.0963], ["Ge", 0.7529, 0.2513, 0.0931], ["Ge", 0.4968, 0.5086, 0.0912], ["Ge", 0.7481, 0.7515, 0.0894], ["Ge", 0.1337, 0.3878, 0.0464], ["Ge", 0.3795, 0.125, 0.0566], ["Ge", 0.1202, 0.8816, 0.0409], ["Ge", 0.3735, 0.6362, 0.0408], ["Ge", 0.6292, 0.3823, 0.049], ["Ge", 0.8772, 0.1317, 0.0425], ["Ge", 0.6195, 0.8823, 0.0431], ["Ge", 0.877, 0.6318, 0.0403], ["Ge", 0.9972, 0.2798, 0.0], ["Ge", 0.2709, 0.0081, 0.0047], ["Ge", 0.0174, 0.7414, 0.9904], ["Ge", 0.2326, 0.5274, 0.9941], ["Ge", 0.508, 0.2407, 0.0123], ["Ge", 0.7151, 0.0402, 0.001], ["Ge", 0.4677, 0.7913, 0.9938], ["Ge", 0.7729, 0.4742, 0.9997], ["O", 0.1012, 0.1077, 0.4771], ["O", 0.424, 0.4491, 0.5059], ["O", 0.8402, 0.6382, 0.8697], ["O", 0.2534, 0.0982, 0.9562], ["O", 0.9286, 0.9489, 0.631], ["O", 0.5094, 0.2083, 0.5274], ["Hf", 0.3217, 0.2398, 0.8317], ["O", 0.436, 0.5884, 0.758], ["O", 0.079, 0.3377, 0.765], ["O", 0.7439, 0.2281, 0.5998], ["O", 0.384, 0.6049, 0.8572], ["Zr", 0.2306, 0.9659, 0.8012], ["O", 0.0346, 0.5238, 0.524], ["O", 0.637, 0.1195, 0.7561], ["O", 0.4505, 0.7506, 0.6877], ["O", 0.0003, 0.3444, 0.605], ["O", 0.8813, 0.3712, 0.9819], ["O", 0.1513, 0.5641, 0.7973], ["O", 0.2348, 0.387, 0.5849], ["Zr", 0.2273, 0.5223, 0.8529], ["O", 0.58, 0.5485, 0.6036], ["Zr", 0.0076, 0.7539, 0.6518], ["O", 0.3698, 0.9116, 0.9742], ["O", 0.9783, 0.7854, 0.9378], ["O", 0.6064, 0.6078, 0.4882], ["O", 0.0057, 0.1921, 0.8217], ["O", 0.1166, 0.6346, 0.8798], ["O", 0.0728, 0.5837, 0.625], ["O", 0.0785, 0.2702, 0.9485], ["O", 0.3471, 0.8688, 0.8739], ["Hf", 0.2101, 0.2696, 0.7222], ["O", 0.6318, 0.3875, 0.8499], ["Zr", 0.6477, 0.3761, 0.634], ["O", 0.711, 0.506, 0.9487], ["Zr", 0.6945, 0.9894, 0.8909], ["Hf", 0.3587, 0.022, 0.9054], ["O", 0.365, 0.4069, 0.8191], ["Hf", 0.4264, 0.2017, 0.6484], ["O", 0.3715, 0.8688, 0.4838], ["O", 0.5275, 0.7354, 0.8065], ["Zr", 0.8714, 0.2989, 0.5616], ["Hf", 0.4435, 0.4464, 0.7214], ["O", 0.2571, 0.4435, 0.7234], ["O", 0.3913, 0.8519, 0.6146], ["Zr", 0.9868, 0.7448, 0.8719], ["O", 0.0902, 0.6688, 0.7088], ["Zr", 0.0316, 0.0098, 0.687], ["O", 0.9504, 0.8472, 0.7083], ["Zr", 0.7733, 0.0597, 0.6343], ["O", 0.5931, 0.2335, 0.6675], ["Zr", 0.1475, 0.2204, 0.591], ["O", 0.7969, 0.4564, 0.5927], ["Hf", 0.5289, 0.9061, 0.658], ["O", 0.4008, 0.0397, 0.6779], ["O", 0.2699, 0.1514, 0.7722], ["O", 0.9435, 0.9273, 0.5], ["Zr", 0.3918, 0.3197, 0.5473], ["O", 0.4, 0.955, 0.7837], ["O", 0.2498, 0.0756, 0.8541], ["O", 0.3886, 0.5202, 0.6623], ["O", 0.6043, 0.4797, 0.6907], ["O", 0.9474, 0.108, 0.8962], ["O", 0.5273, 0.0238, 0.904], ["Zr", 0.9418, 0.214, 0.7597], ["O", 0.7921, 0.3095, 0.7719], ["Hf", 0.745, 0.4933, 0.8863], ["O", 0.3241, 0.1391, 0.5955], ["Zr", 0.0606, 0.7868, 0.7591], ["Hf", 0.2669, 0.2871, 0.9379], ["O", 0.8533, 0.6473, 0.6401], ["O", 0.112, 0.9638, 0.75], ["O", 0.0765, 0.8977, 0.8354], ["Zr", 0.739, 0.978, 0.7367], ["O", 0.0654, 0.1704, 0.7141], ["O", 0.8438, 0.887, 0.8616], ["Zr", 0.9754, 0.9621, 0.5631], ["O", 0.3965, 0.3044, 0.9802], ["O", 0.7975, 0.3742, 0.6753], ["O", 0.2548, 0.2839, 0.6564], ["O", 0.6149, 0.6094, 0.8655], ["Hf", 0.4282, 0.7807, 0.7552], ["O", 0.8849, 0.3641, 0.4913], ["Hf", 0.5216, 0.5272, 0.8155], ["O", 0.7899, 0.0106, 0.5703], ["Zr", 0.256, 0.9689, 0.6146], ["O", 0.61, 0.149, 0.9837], ["O", 0.8598, 0.094, 0.6942], ["O", 0.6989, 0.5784, 0.7858], ["O", 0.3761, 0.2159, 0.8947], ["O", 0.7387, 0.8433, 0.7739], ["O", 0.1805, 0.3349, 0.8711], ["Hf", 0.0051, 0.2671, 0.8831], ["O", 0.7519, 0.2023, 0.515], ["Hf", 0.7311, 0.7322, 0.8229], ["O", 0.4034, 0.2568, 0.7167], ["O", 0.2523, 0.7919, 0.7733], ["Hf", 0.9262, 0.4704, 0.6482], ["O", 0.1453, 0.8746, 0.6565], ["O", 0.9885, 0.1566, 0.5622], ["O", 0.1271, 0.6342, 0.9811], ["Zr", 0.1275, 0.6432, 0.5601], ["O", 0.127, 0.0957, 0.6383], ["O", 0.9041, 0.5173, 0.7249], ["Zr", 0.9416, 0.0211, 0.8397], ["O", 0.48, 0.3321, 0.6055], ["O", 0.944, 0.7274, 0.8017], ["O", 0.8791, 0.0493, 0.7767], ["Hf", 0.6487, 0.2437, 0.8101], ["Hf", 0.4625, 0.0896, 0.7477], ["O", 0.8809, 0.3805, 0.8789], ["O", 0.4795, 0.1831, 0.8093], ["O", 0.6052, 0.7669, 0.6188], ["Zr", 0.7365, 0.4582, 0.737], ["Zr", 0.443, 0.6655, 0.6266], ["O", 0.2027, 0.7101, 0.5082], ["O", 0.5798, 0.046, 0.6122], ["O", 0.258, 0.4656, 0.9416], ["O", 0.7573, 0.9797, 0.9513], ["O", 0.0768, 0.4171, 0.6803], ["Zr", 0.0795, 0.5063, 0.7421], ["O", 0.2832, 0.6236, 0.5976], ["O", 0.5691, 0.3904, 0.7678], ["O", 0.5738, 0.9763, 0.51], ["O", 0.7296, 0.1217, 0.8473], ["O", 0.0237, 0.7768, 0.5815], ["Zr", 0.4782, 0.7506, 0.8777], ["Zr", 0.7212, 0.6507, 0.5933], ["O", 0.7049, 0.9334, 0.6718], ["O", 0.6337, 0.8366, 0.8668], ["O", 0.237, 0.2435, 0.5227], ["O", 0.5444, 0.9263, 0.7269], ["Zr", 0.2237, 0.4726, 0.6422], ["Hf", 0.6302, 0.0956, 0.5497], ["O", 0.5027, 0.7351, 0.9429], ["O", 0.1544, 0.9744, 0.5638], ["O", 0.7645, 0.7171, 0.5338]]}, "definitions": "The barrier for holes is the channel's valence edge less the insulator's, and that for electrons is the insulator's conduction edge less the channel's. By our own rule, the glass's valence edge passes over one filled level for every 20 anions, which in oxides usually puts it 0.2 to 0.7 eV under the highest, and with nitrogen can put it further. Its conduction edge passes over up to as many empty levels that are spread over fewer than ten atoms.", "run_times": ["r²SCAN and HSE06 on the channel's crystal in our DFT code (8 atoms): 44 s on 16 vCPUs (Intel Xeon).", "melt, quench and vibrations of the glass with PET-MAD, 6 runs (99 atoms): 1,718 to 1,877 s each on 4 vCPUs (AMD EPYC).", "r²SCAN relaxation of the glass in our DFT code, 6 runs (99 atoms): 141 to 843 s each on 16 vCPUs (AMD EPYC, Intel Xeon).", "levels of the glass in our DFT code, once with HSE06 and twice with dielectric-dependent PBE0, 6 runs (99 atoms): 269 to 452 s each on 16 vCPUs (AMD EPYC).", "melt and quench of the insulator on the channel with PET-MAD, 10 runs (224 atoms): 1,155 to 3,379 s each on 16 vCPUs (AMD EPYC).", "r²SCAN relaxation of the stack in our DFT code, 10 runs (224 atoms): 191 to 580 s each on 16 vCPUs (AMD EPYC, Intel Xeon)."]}